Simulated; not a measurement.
{"reaction": "[AlH2Cl]2 → 2 AlH2Cl", "what": "Splitting the dimer of chlorodihydridoaluminium, in the gas", "about": "Each species is calculated as one uncharged molecule in vacuum, in its lowest form found, whatever its form in a real solid, liquid or vapour. Molecules are chosen to fill series, and some have never been made.", "series": ["Splitting the dimer of MH2Cl, in the gas", "Splitting the dimer of AlH2Z, in the gas"], "method": {"program": "The DFT code, in Gaussian basis sets, with all electrons and scalar relativity (X2C).", "structures": "Shapes, conformers and spins were searched with the learned potential OrbMol-v2. The lowest few of each spin were then relaxed in PBE0-D3(BJ), which also gave the harmonic vibrations. That used x2c-TZVPPall on C and H, and the energies' basis on other atoms.", "energies": "Single points on those structures, each with a search for lower electronic states, in x2c-TZVPPall (quadruple zeta from K on) with added diffuse functions, and with no counterpoise correction. Open shells are unrestricted, and so is a singlet where that lowers it. Each species has the spin that is lowest in ωB97M-V, which is the main method. ωB97M(2) is a double hybrid.", "CCSD(T)": "On restricted Hartree–Fock orbitals, in x2c-TZVPPall, plus MP2's change on going to x2c-QZVPPall with added diffuse functions. Hf to Hg instead have cc-pwCVTZ-PP and cc-pwCVQZ-PP, with core potentials. The valence is correlated, with any shells just under it, and the rest is frozen. It isn't extrapolated to a complete basis.", "thermal_terms": "An ideal gas at 1 bar, of rigid rotors with PBE0-D3(BJ)'s unscaled harmonic vibrations. The entropy of modes under about 100 cm⁻¹ is damped by Grimme's formula. Only one conformer counts, so entropies and free energies of floppy molecules are rough. All the methods share these terms, and the spin–orbit shift.", "charges_and_bond_orders": "Intrinsic charges and spin populations come from the DFT code's own form of intrinsic atomic orbitals, and bond orders are Wiberg–Mayer indices in similar orbitals.", "spin_orbit_coupling": "Only degenerate radicals' first-order lowering is counted, from their PBE0 orbitals, or for a free atom from the DFT code's built-in PBE atom."}, "check_against_measurements": "This reaction counts as unchecked, as the check had too few cases like it. On 20 measured enthalpies of splitting dimers (halides of Li, Na, K, Al, Ga, In, Sn and Fe, and Al2Me6), ωB97M-V is off by a mean of 5 kJ/mol (3.1%), and passes the marks that were set beforehand.", "check_of_the_search": "Of 139 random reactions that were searched again, with 2.5 times the effort and other random starts, 0 of 263 species and 2 of 32 saddles came out over 4 kJ/mol lower. The largest fall in a barrier was 41 kJ/mol (13%). The reaction enthalpies moved by a mean of 0.1 kJ/mol (0.04%). That leaves out 1 whose repeat hadn't ended.", "products_less_reactants": {"enthalpy_at_298_K_kJ_per_mol": {"ωB97M-V": 122.7, "PBE0-D3(BJ)": 133.5, "r²SCAN-D4": 134.5, "ωB97M(2)": 122.7, "CCSD(T)": 125.1}, "agreement": "The 5 values agree on its sign. They span 12 kJ/mol, or 10% of ωB97M-V's.", "its_parts_kJ_per_mol": {"ωB97M-V electronic energy": 131.5, "spin–orbit shift": 0.0, "PBE0-D3(BJ) zero-point energy": -11.0, "heating to 298 K": 2.2}, "PBE0-D3(BJ)_entropy_at_298_K_J_per_mol_K": 150, "ωB97M-V_Gibbs_energy_at_1_bar_kJ_per_mol": {"298 K": 78, "500 K": 47, "700 K": 17}, "D3(BJ)_dispersion's_part_of_PBE0's_value_kJ_per_mol": 10.2}, "ceilings_on_the_rate": {"method": "A rough ceiling, as no path was searched: the equilibrium constant, times the rate at which the two products would rejoin if every collision of hard spheres 5 Å across did so, and at most kT/h. A barrier to rejoining, a change of spin or the need to line up makes the real rate lower, perhaps by powers of ten. It's the forward rate alone, in the high-pressure limit, so a small molecule at a reactor's pressure can be far slower, and a surface far faster. The rates aren't checked against measurements, and an error of 10 kJ/mol changes one 8-fold at 300 °C. The methods share their entropies, whose error can be tenfold too, and isn't in the spread.", "200 °C": {"log10_of_the_rate_per_s": {"ωB97M-V": 3.9, "PBE0-D3(BJ)": 2.7, "r²SCAN-D4": 2.6, "ωB97M(2)": 3.9, "CCSD(T)": 3.6}, "spread_across_methods_in_powers_of_ten": 1.3, "in_ωB97M-V": {"set_by": "the products' parting", "ΔH_kJ_per_mol": 121, "log10_of_the_prefactor_of_exp(−ΔH/RT)_per_s": 17.3}}, "300 °C": {"log10_of_the_rate_per_s": {"ωB97M-V": 6.2, "PBE0-D3(BJ)": 5.2, "r²SCAN-D4": 5.1, "ωB97M(2)": 6.2, "CCSD(T)": 6.0}, "spread_across_methods_in_powers_of_ten": 1.1, "in_ωB97M-V": {"set_by": "the products' parting", "ΔH_kJ_per_mol": 120, "log10_of_the_prefactor_of_exp(−ΔH/RT)_per_s": 17.1}}, "400 °C": {"log10_of_the_rate_per_s": {"ωB97M-V": 7.8, "PBE0-D3(BJ)": 7.0, "r²SCAN-D4": 6.9, "ωB97M(2)": 7.8, "CCSD(T)": 7.6}, "spread_across_methods_in_powers_of_ten": 0.9, "in_ωB97M-V": {"set_by": "the products' parting", "ΔH_kJ_per_mol": 119, "log10_of_the_prefactor_of_exp(−ΔH/RT)_per_s": 17.0}}}, "species": [{"species": "[AlH2Cl]2", "name": "chlorodihydridoaluminium dimer", "formula": "H4Al2Cl2", "spin": "singlet", "starts_relaxed": {"by the learned potential": 48, "by DFT, until clearly higher": 6}, "in_PBE0-D3(BJ)": {"bonds_to_the_centre": [{"ligand": "H", "count": 2, "distances_Å": {"Al–H": 1.563}, "bond_order": 0.89, "relaxed_force_constant_N_per_m": 229, "ligand's_intrinsic_charge_e": -0.22}, {"ligand": "H", "count": 1, "binds": "bridging", "distances_Å": {"Al–H": [1.714, 1.734]}, "sum_of_those_bonds'_orders": 0.86, "ligand's_intrinsic_charge_e": -0.26}, {"ligand": "Cl", "count": 1, "distances_Å": {"Al–Cl": 2.093}, "bond_order": 0.94, "relaxed_force_constant_N_per_m": 256, "ligand's_intrinsic_charge_e": -0.37}, {"ligand": "H", "count": 1, "distances_Å": {"Al–H": 1.573}, "bond_order": 0.92, "relaxed_force_constant_N_per_m": 221, "ligand's_intrinsic_charge_e": -0.21}, {"ligand": "Cl", "count": 1, "binds": "bridging", "distances_Å": {"Al–Cl": [2.273, 2.307]}, "sum_of_those_bonds'_orders": 1.08, "ligand's_intrinsic_charge_e": -0.28}], "angles_degrees": {"Cl–Al–Cl": [110], "Cl–Al–H": [88, 107, 111, 124], "H–Al–H": [111]}, "distance_between_the_centres_Å": 2.817, "bond_order_between_the_centres": 0.17, "centre's_charge_e": {"intrinsic": 0.84, "Bader": 2.33}, "dipole_moment_D": 1.44, "highest_filled_level_eV": -8.87, "orbital_gap_eV": 7.85, "zero_point_energy_kJ_per_mol": 86.7, "entropy_at_298_K_J_per_mol_K": 357, "strongest_harmonic_infrared_bands_[cm⁻¹,km/mol]": [[599, 183], [626, 290], [724, 281], [1602, 657], [1981, 148]], "atoms_Å": "Al 0.000 0.000 0.000; H -0.561 1.459 0.023; H 0.479 -0.447 -1.583; Cl 1.476 -0.693 1.312; Al -0.578 -1.685 -2.182; H -1.470 -1.027 -3.298; H 0.227 -3.032 -2.225; Cl -1.680 -1.522 -0.162"}}, {"species": "AlH2Cl", "name": "chlorodihydridoaluminium", "formula": "H2AlCl", "spin": "singlet", "starts_relaxed": {"by the learned potential": 16, "by DFT, until clearly higher": 3}, "in_PBE0-D3(BJ)": {"bonds_to_the_centre": [{"ligand": "H", "count": 2, "distances_Å": {"Al–H": 1.574}, "bond_order": 0.9, "relaxed_force_constant_N_per_m": 221, "ligand's_intrinsic_charge_e": -0.23}, {"ligand": "Cl", "count": 1, "distances_Å": {"Al–Cl": 2.097}, "bond_order": 0.97, "relaxed_force_constant_N_per_m": 255, "ligand's_intrinsic_charge_e": -0.38}], "angles_degrees": {"Cl–Al–H": [117], "H–Al–H": [125]}, "centre's_charge_e": {"intrinsic": 0.85, "Bader": 2.27}, "dipole_moment_D": 1.29, "highest_filled_level_eV": -8.59, "orbital_gap_eV": 6.91, "zero_point_energy_kJ_per_mol": 37.9, "entropy_at_298_K_J_per_mol_K": 253, "strongest_harmonic_infrared_bands_[cm⁻¹,km/mol]": [[506, 61], [599, 198], [773, 271], [1955, 81], [1972, 207]], "atoms_Å": "Al 0.000 0.000 0.000; H -0.315 -0.168 -1.532; H 1.080 0.975 0.599; Cl -1.105 -1.166 1.348"}}], "notes_on_the_results": {"remarks": ["The dimer is bridged by 1 H and 1 Cl."]}, "run_times": ["search over shapes, conformers and spins, with the learned potential OrbMol-v2, 2 runs (4 to 8 atoms): 15 to 69 s each on 4 vCPUs (AMD EPYC).", "PBE0-D3(BJ) relaxations and vibrations, in the DFT code, 2 runs (4 to 8 atoms): 37 to 189 s each on 4 vCPUs (AMD EPYC).", "single points in four functionals, with PBE0's charges and bond orders, in the DFT code, 2 runs (4 to 8 atoms): 20 to 44 s each on 4 vCPUs (AMD EPYC).", "CCSD(T) in a triple-zeta basis, and MP2 in a quadruple-zeta one, in the DFT code (8 atoms): 30 s on 8 vCPUs (AMD EPYC).", "CCSD(T) in a triple-zeta basis, and MP2 in a quadruple-zeta one, in the DFT code (4 atoms): 8 s on 4 vCPUs (AMD EPYC)."]}